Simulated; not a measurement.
{"formula": "Bi", "space_group": "Cmce", "property": "surface energy and work function", "of": {"face": "(1 0 0)", "termination": "Bi, with 2 Bi at 2.32 Å beneath it as cut"}, "method": {"name": "r²SCAN+rVV10 on a slab", "program": "dft", "known_error": "In our r²SCAN tests, work functions were 0.2 eV too low on average and up to 0.7 (37 faces of 16 crystals), and five elements' mean surface energies within 21% of measurement; compounds' are untested."}, "notes": ["The surface stress is rough: in our test on one face of a metal, it went from 0.8 to 1.9 N/m with the mesh and the thickness.", "The cut breaks 18.3 Bi–Bi (3.49 to 3.52 Å) bonds per nm², for the two new faces together.", "The slab is bare and stoichiometric. A learned potential (PET-OMat) chose its cut and starting positions, from which r²SCAN+rVV10 relaxed it, with its middle held. A reconstruction may have been missed, and no other thickness was tried.", "The values leave out spin–orbit coupling."], "caution": "Some of these results are doubtful; see the notes after them.", "values": {"surface_energy_J_per_m2": 0.48, "work_function_eV": 4.02, "tensile_surface_stress_averaged_over_directions_N_per_m": 0.2, "outer_atoms_move_out_from_slab_middle_A": {"Bi": -0.12}}, "measured": ["Measured on Bi (phase not stated): mean surface energy 0.55 J/m² (523 K).", "Measured on Bi (phase not stated): mean surface energy 0.55 J/m² (523 K, approximate value).", "Measured on Bi (A7, R-3m): work function 4.28 eV (thermionic).", "Measured on Bi (R-3m): work function 4.22 eV (relatively uncertain, photoemission).", "Measured on Bi (R-3m): work function 4.31 eV (298 K, photoelectric)."], "structure": {"cell": {"a": 11.598, "b": 6.644, "c": 6.58}, "sites": [["Bi", "8d", 0.1999, 0, 0], ["Bi", "8f", 0, 0.1873, 0.3422]], "relaxed_in": "r²SCAN+rVV10", "starting_structure": "a calculated one from the Materials Project", "slab": {"atoms": 24, "thickness_A": 17.4, "surface_cell": {"a": 6.64, "b": 6.58, "gamma": 90.0}}}, "ground_state": {"method": "r²SCAN+rVV10", "program": "dft", "energy_above_hull_meV_per_atom": 123, "magnetic_order": "none"}, "notes_on_the_results": {"notes": ["Another cut of this face, which the learned potential puts about as low or lower, wasn't calculated to the end or failed a check.", "The remaining notes are on the crystal's structure and ground state.", "Started from a learned potential's guess instead, DFT relaxes the crystal into another form, with space group Fmmm and 33.08 Å³ per atom, which is 44 meV per atom lower.", "The crystal lies 123 meV per atom above another structure of this formula, a measured one (COD 9009658) in space group R-3m."]}, "run_times": {"this_property": ["The learned potential PET-OMat, first guess at the structure, which DFT may not use (8 atoms): 10 s on 4 vCPUs (AMD EPYC).", "The learned potential PET-OMat, screening and relaxations of candidate slabs, 3 runs (at most 112 atoms): from 45 s (1 face) to 6.1 min (12 faces) on 16 vCPUs (AMD EPYC), summing to 8.4 min.", "r²SCAN+rVV10 relaxation in a fixed cell, 6 runs (cell with vacuum): from 25 s (16 atoms, 36 k-points, 7 steps) to 3.9 min (32 atoms, 18 k-points, 17 steps) on 16 vCPUs, summing to 8.8 min.", "r²SCAN+rVV10 single point, 9 runs: from 17 s (8 atoms, 810 k-points) to 58 s (8 atoms, 1,035 k-points) on 16 vCPUs (Intel Xeon), summing to 6.5 min.", "Together these used 6.3 vCPU-hours.", "These runs were for 6 cuts of its faces together."]}}